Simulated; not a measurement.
{"formula": "Y4RhIr2", "space_group": "R-3m", "property": "surface energy and work function", "of": {"face": "(1 0 -1 1)", "termination": "Y, with Ir at 0.52 Å, Y at 1.03 Å and Rh at 1.54 Å beneath it as cut"}, "method": {"name": "r²SCAN on a slab", "program": "dft", "known_error": "In our r²SCAN tests, work functions were 0.2 eV too low on average and up to 0.7 (37 faces of 16 crystals), and five elements' mean surface energies within 21% of measurement; compounds' are untested."}, "notes": ["The surface stress is rough: in our test on one face of a metal, it went from 0.8 to 1.9 N/m with the mesh and the thickness.", "The cut breaks 15.7 Y–Ir (2.93 to 2.95 Å), 13.1 Y–Y (3.38 to 3.43 Å), 5.2 Rh–Ir (3.39 Å) and 5.2 Y–Rh (2.95 Å) bonds per nm², for the two new faces together.", "The slab is bare and stoichiometric. A learned potential (PET-OMat) chose its cut and starting positions, from which r²SCAN relaxed it. A reconstruction may have been missed, and no other thickness was tried.", "The values leave out spin–orbit coupling."], "values": {"surface_energy_J_per_m2": 1.46, "work_function_eV": 2.77, "tensile_surface_stress_averaged_over_directions_N_per_m": 0.7, "outer_atoms_move_out_from_slab_middle_A": {"Y": -0.05}}, "structure": {"cell": {"a": 4.802, "c": 23.571}, "sites": [["Y", "6c", 0, 0, 0.1257], ["Y", "6c", 0, 0, 0.3763], ["Rh", "3a", 0, 0, 0], ["Ir", "6c", 0, 0, 0.2503]], "relaxed_in": "r²SCAN", "starting_structure": "a calculated one from the Alexandria database", "slab": {"atoms": 28, "thickness_A": 16.4, "surface_cell": {"a": 4.8, "b": 8.33, "gamma": 106.7}}}, "ground_state": {"method": "r²SCAN", "program": "dft", "energy_above_hull_meV_per_atom": 0, "magnetic_order": "none"}, "run_times": {"this_property": ["The learned potential PET-OMat, first guess at the structure, which DFT may not use (7 atoms): 7 s on 4 vCPUs (Intel Xeon).", "The learned potential PET-OMat, screening and relaxations of candidate slabs, 3 runs (at most 112 atoms): from 36 s (1 face) to 2.0 min (14 faces) on 16 vCPUs (Intel Xeon), summing to 3.3 min.", "r²SCAN relaxation in a fixed cell, 4 runs (cell with vacuum): from 11 s (14 atoms, 64 k-points, 6 steps) to 98 s (56 atoms, 20 k-points, 5 steps) on 16 vCPUs (AMD EPYC), summing to 4.7 min.", "r²SCAN single point, 4 runs: from 21 s (14 atoms, 144 k-points, cell with vacuum) to 1.7 min (7 atoms, 1,428 k-points) on 4 vCPUs (AMD EPYC), summing to 4.4 min.", "r²SCAN single point, 4 runs: from 50 s (14 atoms, 714 k-points) to 1.9 min (56 atoms, 42 k-points, cell with vacuum) on 16 vCPUs (AMD EPYC), summing to 5.1 min.", "Together these used 3.8 vCPU-hours.", "These runs were for 4 cuts of its faces together."]}}